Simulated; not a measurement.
{"formula": "CuIn2S4", "space_group": "Fd-3m", "property": "Bader charges", "method": {"name": "r²SCAN, with Bader's analysis of the density", "program": "our DFT code", "known_error": "In our tests on over 100 crystals, our DFT code's and VASP's mean charges of an element differed by 0.01 e in the median, and by about 0.3 e at most, in perchlorates, where our DFT code's match a calculation with all the electrons."}, "notes": ["A Bader charge is not an oxidation state: in a salt it's usually smaller, and in an alloy it also counts how the atoms share the space.", "Our own script averages the atoms' charges, and gives any maximum of the density on a bond between two like atoms of a non-metal or metalloid to those atoms.", "Electrons between the atoms, as in an electride, count as an atom's unless the density has a maximum there."], "values": {"mean_charges_e": {"Cu": 0.69, "In": 1.42, "S": -0.88}, "mean_basin_volumes_Å3": {"Cu": 14.1, "In": 14.8, "S": 25.5}}, "structure": {"origin_choice": 2, "cell": {"a": 10.52}, "sites": [["Cu", "8a", 0.125, 0.125, 0.125], ["In", "16d", 0.5, 0.5, 0.5], ["S", "32e", 0.2512, 0.2512, 0.2512]], "relaxed_in": "r²SCAN", "starting_structure": "a calculated one from the Materials Project"}, "ground_state": {"method": "r²SCAN", "program": "our DFT code", "energy_above_hull_meV_per_atom": 66, "magnetic_order": "none"}, "run_times": {"this_property": ["Our DFT code, r²SCAN single point with Bader charges (14 atoms, 7×7×7 k-mesh): 26 s on 4 vCPUs (Intel Xeon)."]}}